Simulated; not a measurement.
{"formula": "Na3LiNp2N6", "space_group": "C2/m", "property": "refractive index and optical absorption", "method": {"name": "r²SCAN with spin–orbit coupling, by independent particles, with the shift that would give HSE06's gap without the coupling, and without excitons, local fields or phonons", "program": "dft", "known_error": "In our tests it missed 15 measured gaps of compounds of Tl, Pb or Bi by 0.4 eV on average, mostly too low, and eight refractive indices were 4% too high."}, "notes": ["Each transition is smeared by 0.1 eV, which limits how well an onset is placed.", "The remaining notes are on the crystal's structure and ground state.", "With spin–orbit coupling a gap in r²SCAN is usually too narrow, so it needn't be nearer the real one than the gap without."], "caution": "Some of these results are doubtful; see the notes after them.", "values": {"refractive_index_at_long_wavelengths": 2.7, "electronic_permittivity": 7.28, "refractive_index_at_589_nm": 3.05, "refractive_index_at_589_nm_by_polarisation": {"at 9° from c": 2.33, "nearly perpendicular to the bc plane": 3.05, "along b": 3.67}, "birefringence_at_long_wavelengths": 0.804, "birefringence_at_589_nm": 1.339, "abbe_number": null, "onset_of_direct_absorption_at_1_per_μm_eV": 1.88, "onset_above_band_gap_eV": 0.1, "onset_of_direct_absorption_at_10_per_μm_eV": 1.96, "direct_absorption_at_589_nm_per_μm": 18, "efficiency_of_an_ideal_solar_cell_0.5_μm_thick_by_direct_absorption_percent": 23.8}, "structure": {"cell": {"a": 6.071, "b": 9.658, "c": 6.007, "beta": 112.73}, "sites": [["Na", "2a", 0, 0, 0], ["Na", "4g", 0, 0.3439, 0], ["Li", "2d", 0, 0.5, 0.5], ["Np", "4h", 0, 0.1707, 0.5], ["N", "4i", 0.1858, 0, 0.7006], ["N", "8j", 0.2341, 0.311, 0.6881]], "relaxed_in": "r²SCAN", "starting_structure": "a calculated one from the Alexandria database"}, "ground_state": {"method": "r²SCAN", "program": "dft", "energy_above_hull_meV_per_atom": 94, "magnetic_order": "none"}, "notes_on_the_results": {"notes": ["Every transition is moved up by 1.24 eV, which without the coupling would make the least direct gap 2.22 eV, as in HSE06. The coupling narrows r²SCAN's least direct gap by 0.34 eV, to 0.64 eV, which the shift makes 1.88 eV. It narrows r²SCAN's band gap by 0.28 eV, and the same change turns the 2.06 eV in HSE06 into 1.78 eV.", "Up to 9 eV, the mean ε₂, smoothed by 0.1 eV, has peaks of 4.5 at 2.1 eV and 6.8 at 5.6 eV.", "Light of 589 nm lies above the direct gap, so the index there is the real part of a complex one, which we haven't tested and which can change fast with the wavelength. The mean index doesn't rise from 656 nm to 486, where it is 3.46 and 2.68, so it has no Abbe number.", "Sunlight (AM1.5G) offers 20.2 mA/cm² above the band gap of 1.78 eV, of which a film 500 nm thick on a mirror, with no reflection at its front, absorbs 17.5 by direct transitions. With only the radiative loss of a perfect absorber with that gap, a film's efficiency would be 23.8%. That is as uncertain as the absorption near the edge.", "Without the coupling, by the same functional and shift, absorption would reach 1 per μm at 2.22 eV, which is 0.16 eV above its band gap of 2.06 eV; the index at 589 nm would be 3.12; a film's efficiency would be 16.5%.", "With an empty 5f shell, the real absorption can begin far under HSE06's gap. UO₃'s begins about 1 eV under it (Wei et al., Chem. Sci. 16, 6744, 2025), and uranyl salts absorb from 2.5 eV (Skrodzki et al., Sci. Rep. 8, 11629, 2018), though our HSE06 gives UO₂F₂ a gap of 5.0 eV. The shift exceeds the unshifted direct gap with the coupling, so the strength of the absorption near the edge is uncertain. r²SCAN misplaces the f levels of Np, so the transitions from or to them are unreliable.", "HSE06's own gap with the coupling is 1.66 eV, where this spectrum takes 1.78.", "The remaining notes are on the crystal's structure and ground state.", "At its size, the gap in r²SCAN is typically 20 to 40% too narrow, by our tests, and can be under half the real one."]}, "run_times": {"this_property": ["r²SCAN single point (12 atoms, 63 k-points): 23 s on 4 vCPUs (Intel Xeon).", "HSE06 single point with band energies (12 atoms, 100 k-points, bands at 7 k-points): 76 s on 16 vCPUs (AMD EPYC).", "r²SCAN+SOC single point with band energies (12 atoms, 100 k-points, with a search for the band edges over many further k-points): 66 s on 16 vCPUs (AMD EPYC).", "r²SCAN+SOC ground state and band symmetries (12 atoms, 144 k-points): 45 s on 16 vCPUs (Intel Xeon).", "r²SCAN+SOC single point with independent-particle optics (12 atoms, 360 k-points, 2,880-point k-mesh for the optics, 120 empty bands): 34 min on 32 vCPUs (Intel Xeon).", "r²SCAN single point with independent-particle optics (12 atoms, 360 k-points, 2,880-point k-mesh for the optics, 60 empty bands): 3.0 min on 16 vCPUs (Intel Xeon).", "r²SCAN single point with independent-particle optics (12 atoms, 6×6×6 k-mesh, 60 empty bands, k·p interpolation between the k-points): 8.9 min on 4 vCPUs (Intel Xeon).", "Together these used 20 vCPU-hours."]}}